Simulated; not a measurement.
{"formula": "Zr3GaO", "space_group": "Cmcm", "property": "Raman spectrum", "method": {"name": "harmonic modes at Γ, from force constants by perturbation theory in r²SCAN", "program": "The DFT code, with our own scripts for the modes and their symmetries", "known_error": "In our tests on 8 metals, half of 23 measured Raman lines were met within 2.1%, but three were 13 to 15% off."}, "notes": ["The lines' areas aren't calculated.", "The k-points can move a metal's low modes far: in our tests a denser mesh raised one by half in one metal, and made a large imaginary one real in another."], "caution": "Some of these results are doubtful; see the notes after them.", "structure": {"cell": {"a": 3.482, "b": 11.176, "c": 8.711}, "sites": [["Zr", "4c", 0, 0.0546, 0.25], ["Zr", "8f", 0, 0.368, 0.0502], ["Ga", "4c", 0, 0.7471, 0.25], ["O", "4a", 0, 0, 0]], "relaxed_in": "r²SCAN", "starting_structure": "a calculated one from the Alexandria database"}, "values": {"lines_allowed_by_symmetry": 12, "strongest_line_cm-1": null, "strongest_line_percent_of_area": null, "strongest_line_efficiency_1e-9_per_cm_per_sr": null, "total_efficiency_1e-9_per_cm_per_sr": null, "lines": [{"frequency_cm-1": 111, "symmetry": "B1g", "kinetic_energy_and_motion": "Zr 66%, Ga 34%"}, {"frequency_cm-1": 119, "symmetry": "Ag", "kinetic_energy_and_motion": "Zr 53%, Ga 47%"}, {"frequency_cm-1": 139, "symmetry": "Ag", "kinetic_energy_and_motion": "Zr 100%"}, {"frequency_cm-1": 143, "symmetry": "B3g", "kinetic_energy_and_motion": "Zr 76%, Ga 24%"}, {"frequency_cm-1": 150, "symmetry": "B2g", "kinetic_energy_and_motion": "Zr 100%"}, {"frequency_cm-1": 168, "symmetry": "B1g", "kinetic_energy_and_motion": "Zr 88%"}, {"frequency_cm-1": 176, "symmetry": "B3g", "kinetic_energy_and_motion": "Zr 90%"}, {"frequency_cm-1": 195, "symmetry": "B3g", "kinetic_energy_and_motion": "Ga 56%, Zr 44%"}, {"frequency_cm-1": 201, "symmetry": "Ag", "kinetic_energy_and_motion": "Zr 98%"}, {"frequency_cm-1": 210, "symmetry": "B1g", "kinetic_energy_and_motion": "Ga 55%, Zr 45%"}, {"frequency_cm-1": 232, "symmetry": "Ag", "kinetic_energy_and_motion": "Ga 51%, Zr 49%"}, {"frequency_cm-1": 240, "symmetry": "B3g", "kinetic_energy_and_motion": "Zr 90%"}], "optical_modes_by_where_symmetry_allows_them": {"Raman": "4Ag + 3B1g + B2g + 4B3g", "infrared": "5B1u + 5B2u + 3B3u", "neither Raman nor infrared": "2Au"}}, "ground_state": {"method": "r²SCAN", "program": "dft", "energy_above_hull_meV_per_atom": 0, "magnetic_order": "none"}, "notes_on_the_results": {"notes": ["In r²SCAN the crystal has no gap, so any laser would be in resonance.", "A separate calculation of its harmonic spectrum, by frozen waves, found no imaginary mode at its own wavevectors."]}, "run_times": {"this_property": ["r²SCAN DFPT Γ-point phonons with their ground state (10 atoms, 576 k-points): 2.1 min on one H100 GPU."]}}